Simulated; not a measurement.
{"formula": "Y2Pt4ZnSi3", "space_group": "P-4m2", "property": "plasma frequency and Fermi velocity", "method": {"name": "r²SCAN", "program": "The DFT code and BoltzTraP2 26.3.1", "known_error": "In our tests on 28 metals, its plasma frequencies missed the measured ones by 13% in the median and were mostly too high, most of all in the magnets Fe and FeSn, at 1.7 and 2.6 times the measured."}, "notes": ["BoltzTraP2 interpolated the bands from 720 irreducible k-points. The sums over the Fermi surface are at 300 K, without spin–orbit coupling. The plasma frequency is Drude's, unscreened. All electrons are taken to have one mean free path λ, which isn't calculated. Correlations that make electrons heavier are left out."], "values": {"plasma_frequency_eV": 4.61, "rms_fermi_velocity_1e5_m_per_s": 5.69, "resistivity_times_mean_free_path_1e-16_ohm_m2": 13.4, "lowest_plasma_frequency_eV": 3.2, "highest_plasma_frequency_eV": 5.18, "resistivity_times_mean_free_path_along_best_axis_1e-16_ohm_m2": 10.6, "resistivity_times_mean_free_path_along_worst_axis_1e-16_ohm_m2": 29.4}, "structure": {"cell": {"a": 4.162, "c": 10.019}, "sites": [["Y", "2g", 0, 0.5, 0.2534], ["Pt", "1a", 0, 0, 0], ["Pt", "1b", 0.5, 0.5, 0], ["Pt", "2g", 0, 0.5, 0.6363], ["Zn", "1c", 0.5, 0.5, 0.5], ["Si", "1d", 0, 0, 0.5], ["Si", "2g", 0, 0.5, 0.8688]], "relaxed_in": "r²SCAN", "starting_structure": "a calculated one from the Alexandria database"}, "ground_state": {"method": "r²SCAN", "program": "dft", "energy_above_hull_meV_per_atom": 0, "magnetic_order": "none"}, "notes_on_the_results": {"notes": ["The plasma frequency is 5.18 eV in the ab plane and 3.20 along c, with a root mean square of 4.61. On their own k-mesh, these sums have 0.44 states per eV and atom at the Fermi level.", "The resistivity times λ is 10.6 × 10⁻¹⁶ Ω m² in the ab plane and 29.4 along c, with a harmonic mean of 13.4."]}, "run_times": {"this_property": ["r²SCAN single point with band energies (10 atoms, 256 k-points, bands at 56 k-points): 21 s on 4 vCPUs (AMD EPYC).", "r²SCAN single point with band energies, 6 runs (10 atoms, 256 k-points): from 13 s (bands at 126 k-points) to 30 s (bands at 720 k-points) on 16 vCPUs (AMD EPYC), summing to 2.3 min.", "BoltzTraP2, band interpolation and Boltzmann transport, 4 runs (10 atoms, 7 bands): from 4 s (56 irreducible k-points) to 7 s (720 irreducible k-points) on 4 vCPUs (AMD EPYC), summing to 22 s.", "Together these used 39 vCPU-minutes."]}}